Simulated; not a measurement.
{"formula": "Ba6IrAg3", "space_group": "P2_1/c", "property": "plasma frequency and Fermi velocity", "method": {"name": "r²SCAN", "program": "The DFT code and BoltzTraP2 26.3.1", "known_error": "In our tests on 28 metals, its plasma frequencies missed the measured ones by 13% in the median and were mostly too high, most of all in the magnets Fe and FeSn, at 1.7 and 2.6 times the measured."}, "notes": ["BoltzTraP2 interpolated the bands from 3894 irreducible k-points. The sums over the Fermi surface are at 300 K, without spin–orbit coupling. The plasma frequency is Drude's, unscreened. All electrons are taken to have one mean free path λ, which isn't calculated. Correlations that make electrons heavier are left out."], "values": {"plasma_frequency_eV": 1.45, "rms_fermi_velocity_1e5_m_per_s": 2.4, "resistivity_times_mean_free_path_1e-16_ohm_m2": 60.4, "lowest_plasma_frequency_eV": 1.27, "highest_plasma_frequency_eV": 1.63, "resistivity_times_mean_free_path_along_best_axis_1e-16_ohm_m2": 48.2, "resistivity_times_mean_free_path_along_worst_axis_1e-16_ohm_m2": 77.8}, "structure": {"cell": {"a": 8.019, "b": 8.847, "c": 13.987, "beta": 122.39}, "sites": [["Ba", "4e", 0.0953, 0.0468, 0.2381], ["Ba", "4e", 0.2305, 0.6999, 0.071], ["Ba", "4e", 0.3709, 0.1691, 0.0609], ["Ir", "2a", 0, 0, 0], ["Ag", "2d", 0.5, 0, 0.5], ["Ag", "4e", 0.3073, 0.1065, 0.7589]], "relaxed_in": "r²SCAN", "starting_structure": "a calculated one from the Alexandria database"}, "ground_state": {"method": "r²SCAN", "program": "dft", "energy_above_hull_meV_per_atom": 38, "magnetic_order": "none"}, "notes_on_the_results": {"notes": ["The plasma frequency is 1.63 eV along b, 1.42 at 13° from c and 1.27 at 13° from the normal to the bc plane, with a root mean square of 1.45. On their own k-mesh, these sums have 0.58 states per eV and atom at the Fermi level.", "The resistivity times λ is 48.2 × 10⁻¹⁶ Ω m² along b, 62.2 at 3° from c and 77.8 at 3° from the normal to the bc plane, with a harmonic mean of 60.4."]}, "run_times": {"this_property": ["r²SCAN single point with band energies, 16 runs (20 atoms, 60 k-points): from 39 s (bands at 33 k-points) to 5.2 min (bands at 320 k-points) on 16 vCPUs (Intel Xeon), summing to 48 min.", "BoltzTraP2, band interpolation and Boltzmann transport, 5 runs (20 atoms): from 2 s (11 bands, 33 irreducible k-points) to 11 s (12 bands, 1,456 irreducible k-points) on 4 vCPUs (AMD EPYC), summing to 20 s.", "BoltzTraP2, band interpolation and Boltzmann transport (20 atoms, 12 bands, 3,894 irreducible k-points): 32 s on 32 vCPUs (AMD EPYC).", "Together these used 13 vCPU-hours."]}}